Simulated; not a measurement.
{"formula": "Mg6Bi3Sb", "space_group": "Cmc2_1", "property": "spin–orbit splittings at the band edges", "method": {"name": "r²SCAN with spin–orbit coupling", "program": "dft", "known_error": "In our tests on 11 semiconductors with no atom heavier than tellurium, r²SCAN's split-off energies were typically 5% under the measured ones (in Carrier and Wei, arXiv:cond-mat/0403409), while its gaps are usually too narrow, and its spin splittings have had only one test against measurement (Sakano et al., arXiv:1205.3005)."}, "notes": ["The bands, and so the gap, were made self-consistent with spin–orbit coupling, with no atom moved.", "Coordinates of k are in the reciprocal axes of the conventional cell.", "The remaining notes are on the crystal's structure and ground state.", "The ground state's two gaps alone don't show whether spin–orbit coupling has inverted the bands.", "Without spin–orbit coupling, the gap in r²SCAN+rVV10 of a compound of Pb, Bi or Po can be far wider than the real one, as it is in PbTe and Bi₂Te₃.", "With spin–orbit coupling a gap in r²SCAN+rVV10 is usually too narrow, unless the bands are inverted, so it needn't be nearer the real one than the gap without."], "caution": "Some of these results are doubtful; see the notes after them.", "values": {"r²SCAN_gap_without_the_coupling_eV": 0.82, "r²SCAN_gap_with_the_coupling_eV": 0.41, "valence_top_at": "Γ", "conduction_bottom_at": "near k = (0, 0.04, 0)", "valence_spin_splitting_meV": 0, "valence_spin_splitting_coefficient_α_eV_Å": 0.28, "conduction_spin_splitting_meV": 0}, "structure": {"cell": {"a": 11.742, "b": 13.992, "c": 7.144}, "sites": [["Mg", "4a", 0, 0.0237, 0], ["Mg", "4a", 0, 0.2081, 0.3248], ["Mg", "8b", 0.155, 0.4853, 0.4095], ["Mg", "8b", 0.1601, 0.2548, 0.8982], ["Bi", "4a", 0, 0.3911, 0.137], ["Bi", "8b", 0.2072, 0.1126, 0.1841], ["Sb", "4a", 0, 0.1534, 0.6925]], "relaxed_in": "r²SCAN+rVV10", "starting_structure": "a calculated one from the Alexandria database"}, "ground_state": {"method": "r²SCAN+rVV10", "program": "dft", "energy_above_hull_meV_per_atom": 51, "magnetic_order": "none"}, "notes_on_the_results": {"notes": ["In so narrow a gap the coupling may have inverted the bands, which this calculation doesn't check.", "Without the coupling, the valence edge at Γ has three levels within 184 meV. With it, the second pair of levels there lies 118 meV lower than the first, and the third 634 meV lower. The closest fit to one threefold level has a split-off energy of 561 meV. That doesn't count as a value, since without the coupling another level lies only 29 meV beyond them, and may be among those pairs.", "Without the coupling, the conduction edge isn't a threefold level that lies clear of the other bands, so it gets no split-off energy.", "Spins at the valence edge: the band's two branches lie within 1 meV of each other. Near Γ they part by 2αk, with a linear coefficient α of 0.28 eV Å along [1 0 0] and next to nothing across it. The spins keep mostly to one axis, along [0 1 0]. Their component along it makes up 100% of their squared length, with each direction of k weighted by its splitting squared. Rashba's pattern makes up 49% of the spins' squared length, with the same weights.", "Spins at the conduction edge: the band's two branches lie within 1 meV of each other. The edge lies 0.019 Å⁻¹ from Γ, where time reversal makes them meet, and 8.3 meV lower than the band there. That is more than the splitting, so the edge has been moved by something else, and no linear coefficient describes it. Close to Γ the band's branches part by 2αk, with α of 0.07 eV Å along [1 0 0], 0.06 along [0 1 0], and next to nothing at right angles to both, which doesn't count as the edge's."]}, "run_times": {"this_property": ["r²SCAN single point, 2 runs (20 atoms): 14 s (16 k-points) and 36 s (64 k-points) on 4 vCPUs (AMD EPYC).", "r²SCAN single point with band energies (20 atoms, 48 k-points, bands at 67 k-points): 25 s on 16 vCPUs (AMD EPYC).", "r²SCAN single point with band energies (20 atoms, 48 k-points, bands at 4 k-points): 25 s on 4 vCPUs (AMD EPYC).", "r²SCAN+SOC single point with band energies (20 atoms, 32 k-points, with a search for the band edges over many further k-points): 2.4 min on 16 vCPUs (AMD EPYC).", "Together these used 50 vCPU-minutes."]}}